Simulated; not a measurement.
{"title": "CH₃(g) + H* → CH₄(g), at a surface Si atom on H-covered Si(001)-2×1", "sort": "abstraction by a radical", "process": "epitaxy on Si from the vapour, or its doping, pretreatment or contamination", "equation": "CH₃(g) + H* → CH₄(g)", "surface": "H-covered Si(001)-2×1: rows of dimers, eight to a cell. Each dangling bond bears H. The site is a surface Si atom. In the equation, * marks a group on the surface.", "molecules": ["the methyl radical"], "series": [{"series": "abstraction by a radical, as the reaction changes (crystal: Si; face: (001)-2×1; cover of the other sites: H; at a surface Si atom)", "what_changes": "the reaction", "here": "CH₃(g) + H* → CH₄(g)"}, {"series": "abstraction by a radical, as the crystal changes (reaction: CH₃(g) + H* → CH₄(g); face: (001)-2×1; cover of the other sites: H)", "what_changes": "the crystal", "here": "Si, at a surface Si atom"}, {"series": "abstraction by a radical, as the face changes (reaction: CH₃(g) + H* → CH₄(g); crystal: Si; cover of the other sites: H; at a surface Si atom)", "what_changes": "the face", "here": "(001)-2×1"}, {"series": "abstraction by a radical, as the site's atoms change (reaction: CH₃(g) + H* → CH₄(g); crystal: Si; face: (001)-2×1; cover of the other sites: H)", "what_changes": "the site's atoms", "here": "at a surface Si atom"}], "method": {"slab": "The slab has 7 atomic layers, and was built at the bulk's r²SCAN+rVV10 lattice constants. Its lowest two layers are held, as is the underside's ending of H. The top's reconstruction and cover were chosen, and weren't tested against others. For this record DFT relaxed all but the 64 held atoms of the slab's 160 (Si₁₁₂H₄₈), in a periodic cell of 15.37 by 15.37 Å at 90° (2.36 nm²) that is 25 Å high. Any DFT that went into making the slab beforehand, as for its lattice constants, was done in our DFT code, another plane-wave PAW code.", "dft": "Plane-wave PAW DFT in VASP 6.6.1, with a cutoff of 500 eV, the single k-point (0.25, 0.25), Gaussian smearing of 0.02 eV and a dipole correction. Each gas is one molecule in a box, at the same cutoff. The PAW datasets are VASP's C_GW_new, H_GW and Si, whose projectors are applied in real space on slabs. Structures were converged on r²SCAN+rVV10's own forces, to 0.03 eV/Å unless a doubt says otherwise, by our optimiser, in which a learned potential only chooses the next point. Each energy is then a single point from a fresh start, with its total moment held at a whole number. Where a closed shell on a slab had orbitals that polarise easily, or a narrow gap, a start with opposed moments was tried too, and a triplet if that won, if the gap was narrow or, in r²SCAN+rVV10, if one atom had filled and empty levels close together. A molecule with a small gap was tried at other total moments. Other methods began from r²SCAN+rVV10's moments, and on a slab kept an open shell's total. The lowest state is given, and that search can miss a lower one. The values in HSE06-D3(BJ), rev-vdW-DF2 and RPBE are such single points on r²SCAN+rVV10's structures, and not those methods' own minima or saddles. RPBE has no dispersion term, so can put a state that dispersion binds, as it does a large adsorbed molecule, far too high. Short launches in RPBE start each run, seed its spins, and print the charges of r²SCAN+rVV10's orbitals, which they then hold still. Their energies and forces, of which VASP can warn, aren't used.", "search": "Paths were searched with the potential PET-MAD (PET-MAD-S 1.6, learned from r²SCAN without spin), with D3(BJ) added. From 1 choice of reacting atoms it relaxed 80 poses with the bonds half made, tried to climb from 9 of them to saddles, and drove the bonds from 10 other starts, and found 10 paths, repeats included. One of the lowest paths was then tried in DFT. Each saddle has a negative curvature in DFT, and was followed down on both sides. A lower path, or another reaction altogether, may exist. Any barrier between the gas and the path's start wasn't searched for in DFT.", "clusters": "A value “on a cluster” is the slab's in HSE06-D3(BJ), plus the named method's less HSE06-D3(BJ)'s on CH13Si4, which is cut from each structure around the reacting atoms, with H on its 8 cut bonds. A gas is its own cluster. Those runs are PySCF's, all-electron and scalar-relativistic (X2C), with density fitting and no counterpoise correction. The functionals are in x2c-TZVPPall with added diffuse functions, and the VV10 and rVV10 terms are evaluated on densities that were converged without them. CCSD(T) is on restricted Hartree–Fock orbitals in x2c-TZVPPall, with a frozen core, and without the empty natural orbitals that MP2 and HSE06 hardly fill. MP2 adds those orbitals and the step to x2c-QZVPPall with diffuse functions, without extrapolating. Whatever the cluster leaves out, such as most of a molecule's binding by dispersion, stays the hybrid's. As a test of the cut, the change from r²SCAN+rVV10 to HSE06-D3(BJ) in the reaction energy differs by 0.06 eV between cluster and slab, or 5% of that value. In six other cases, ωB97M-V's values on a cluster lay a mean 0.07 eV (6%) from its values on the whole slab in our DFT code, mostly binding more, and 0.19 eV (25%) for one adsorption.", "zero_point_terms": "They are harmonic, from the vibrations of 10 atoms at and around the reacting bonds, with all the others held. Each is for r²SCAN+rVV10's own states, and needn't suit a method whose value is between others. DFT's are from central differences of 0.03 Å, which soften the turning of an X–H, so that a free H₂'s or HF's reads up to about 200i cm⁻¹. "}, "known_errors": ["This sort of step missed our check against measurements. Against 3 measured activation energies for an H atom to take hydrogen from silicon or diamond, with zero-point terms added and the lowest of our mechanisms for each, r²SCAN+rVV10 was off by 0.15 eV on average (131% of their mean size), and too low in each. Most of that error is diamond's, as silicon has almost no barrier. These checks, and any counts of repeated searches, are from calculations in our DFT code, another code. On our DFT code's structures for 81 cases, VASP's barriers and energies differed from that code's by a mean 0.016 eV in r²SCAN+rVV10 (1.4% of their mean size), by 0.009 eV or less in HSE06-D3(BJ) and RPBE (under 1%), and by 0.031 eV in rev-vdW-DF2 (3%). In the 38 quickest of 64 cases that were repeated whole, r²SCAN+rVV10's values differed by a median 0.013 eV (1%). But three of those searches ended with another path or site, and had values up to fourfold, or 1.5 eV, apart.", "In 94 random steps of this kind, a second search with two to four times the tries found a path more than 0.1 eV lower, or one with no barrier, in 6, where barriers averaged 1.0 eV. Six slower ones hadn't ended, and neither search can find a mechanism that wasn't among its routes.", "In our DFT code, a finer k-mesh moved barriers and reaction energies by under 0.01 eV on average (under 1%), and by 0.17 eV at most.", "Energies are electronic ones, extrapolated to no smearing, with no zero-point, thermal or entropy terms and no spin–orbit coupling. They hold for this slab and coverage, and the slab's size wasn't varied for this case."], "reacting_bonds": {"site_and_mechanism": "the radical bonds to the H atom", "bonds_to_form": ["C161–H159"], "bonds_to_break": ["Si11–H159"]}, "outcome": "One saddle was found on the path. The path's largest rise is from the path's end to the products apart.", "values": [{"quantity": "barrier", "definition": "The energy of the saddle less that of intermediate 1.", "eV": {"r²SCAN+rVV10": 0.1, "CCSD(T) on a cluster": 0.23, "HSE06-D3(BJ)": 0.11, "rev-vdW-DF2": 0.02, "RPBE": 0.0, "ωB97M-V on a cluster": 0.21}, "agreement": "The slab's 3 methods with dispersion span 0.09 eV.", "zero_point_term_to_add_eV": {"r²SCAN+rVV10": -0.01}}, {"quantity": "saddle's energy from the gas", "definition": "The energy of the saddle less that of the reactants apart. It's negative where the saddle lies below the gas's level.", "eV": {"r²SCAN+rVV10": -0.02, "CCSD(T) on a cluster": 0.08, "HSE06-D3(BJ)": -0.05, "rev-vdW-DF2": -0.12, "RPBE": 0.07, "ωB97M-V on a cluster": 0.06}, "agreement": "The slab's 3 methods with dispersion agree on the sign, and span 0.10 eV.", "zero_point_term_to_add_eV": {"r²SCAN+rVV10": 0.02}}, {"quantity": "reverse barrier", "definition": "The energy of the saddle less that of the path's end.", "eV": {"r²SCAN+rVV10": 1.27, "CCSD(T) on a cluster": 1.44, "HSE06-D3(BJ)": 1.41, "rev-vdW-DF2": 1.32, "RPBE": 1.25, "ωB97M-V on a cluster": 1.43}, "agreement": "The slab's 3 methods with dispersion span 0.14 eV, or 11% of r²SCAN+rVV10's value.", "zero_point_term_to_add_eV": {"r²SCAN+rVV10": -0.2}}, {"quantity": "largest rise", "definition": "Each method's own largest rise from one state to a later one, between the reactants and the products, among the states that it calculated. In r²SCAN+rVV10 it's from the path's end to the products apart.", "eV": {"r²SCAN+rVV10": 0.13, "CCSD(T) on a cluster": 0.23, "HSE06-D3(BJ)": 0.17, "rev-vdW-DF2": 0.14, "RPBE": 0.07, "ωB97M-V on a cluster": 0.21}, "agreement": "The slab's 3 methods with dispersion span 0.04 eV, or 31% of r²SCAN+rVV10's value.", "zero_point_term_to_add_eV": {"r²SCAN+rVV10": -0.03}}, {"quantity": "adsorption energy", "definition": "The energy of intermediate 1 less that of the reactants apart. It's negative where the gas binds, before it reacts. Only places near the reacting sites were searched.", "eV": {"r²SCAN+rVV10": -0.12, "CCSD(T) on a cluster": -0.14, "HSE06-D3(BJ)": -0.16, "rev-vdW-DF2": -0.14, "RPBE": 0.07, "ωB97M-V on a cluster": -0.15}, "agreement": "The slab's 3 methods with dispersion agree on the sign, and span 0.04 eV, or 33% of r²SCAN+rVV10's value. RPBE, without dispersion, has the opposite sign to r²SCAN+rVV10.", "zero_point_term_to_add_eV": {"r²SCAN+rVV10": 0.03}}, {"quantity": "reaction energy", "definition": "The energy of the products apart less that of the reactants apart. It's negative where the step releases energy. The surface after was relaxed from this path's end, and may not be in its lowest form.", "eV": {"r²SCAN+rVV10": -1.17, "CCSD(T) on a cluster": -1.2, "HSE06-D3(BJ)": -1.3, "rev-vdW-DF2": -1.3, "RPBE": -1.3, "ωB97M-V on a cluster": -1.22}, "agreement": "The slab's 3 methods with dispersion agree on the sign, and span 0.13 eV, or 11% of r²SCAN+rVV10's value. RPBE, without dispersion, has the same sign as r²SCAN+rVV10.", "zero_point_term_to_add_eV": {"r²SCAN+rVV10": 0.19}}, {"quantity": "reaction energy before anything leaves", "definition": "The energy of the path's end less that of the reactants apart.", "eV": {"r²SCAN+rVV10": -1.3, "CCSD(T) on a cluster": -1.35, "HSE06-D3(BJ)": -1.47, "rev-vdW-DF2": -1.44, "RPBE": -1.17, "ωB97M-V on a cluster": -1.37}, "agreement": "The slab's 3 methods with dispersion agree on the sign, and span 0.17 eV, or 13% of r²SCAN+rVV10's value. RPBE, without dispersion, has the same sign as r²SCAN+rVV10.", "zero_point_term_to_add_eV": {"r²SCAN+rVV10": 0.22}}, {"quantity": "desorption energy of what leaves", "definition": "The energy of the products apart less that of the path's end. It includes the surface's relaxation afterwards, and no barrier to it was searched for.", "eV": {"r²SCAN+rVV10": 0.13, "CCSD(T) on a cluster": 0.15, "HSE06-D3(BJ)": 0.17, "rev-vdW-DF2": 0.14, "RPBE": -0.12, "ωB97M-V on a cluster": 0.15}, "agreement": "The slab's 3 methods with dispersion agree on the sign, and span 0.04 eV, or 31% of r²SCAN+rVV10's value. RPBE, without dispersion, has the opposite sign to r²SCAN+rVV10.", "zero_point_term_to_add_eV": {"r²SCAN+rVV10": -0.03}}], "rate_constants": {"about": "log₁₀ of rates in s⁻¹ over one saddle at one site, by harmonic transition-state theory. Each takes its method's energies, and r²SCAN+rVV10's quantum vibrations of the atoms that the zero-point terms cover, with those under 50 cm⁻¹ raised to that. The spread is that of the methods with dispersion. It isn't the whole error, since tunnelling, other paths, anharmonic motion and the other atoms' entropy are left out. None is given where a barrier is too low for the theory, or from a molecule that the method binds by under 3kT. They haven't been checked against measurements, and aren't rates of growth or etching.", "tables": [{"of": "From the gas over the saddle. It's for a free site and an ideal gas at 1 Torr, and holds while adsorbed molecules mostly desorb again. None is given where they would mostly fill the site.", "rates": [{"celsius": 400, "log10_per_second": {"r²SCAN+rVV10": 4.3, "CCSD(T) on a cluster": 3.6, "HSE06-D3(BJ)": 4.6, "rev-vdW-DF2": null, "RPBE": 3.6, "ωB97M-V on a cluster": 3.7}}, {"celsius": 600, "log10_per_second": {"r²SCAN+rVV10": 4.5, "CCSD(T) on a cluster": 3.9, "HSE06-D3(BJ)": 4.7, "rev-vdW-DF2": null, "RPBE": 3.9, "ωB97M-V on a cluster": 4.0}}, {"celsius": 800, "log10_per_second": {"r²SCAN+rVV10": 4.6, "CCSD(T) on a cluster": 4.1, "HSE06-D3(BJ)": 4.8, "rev-vdW-DF2": null, "RPBE": 4.2, "ωB97M-V on a cluster": 4.2}}, {"celsius": 1000, "log10_per_second": {"r²SCAN+rVV10": 4.7, "CCSD(T) on a cluster": 4.3, "HSE06-D3(BJ)": 4.9, "rev-vdW-DF2": null, "RPBE": 4.4, "ωB97M-V on a cluster": 4.4}}]}]}, "notes": ["Where two minima follow each other on the path, the saddle between them wasn't located. They can differ in conformation or in bonding.", "In the potential, 10 of the 10 paths that were found reached the product with no saddle.", "HSE06-D3(BJ)'s exact exchange is on VASP's coarser grid (PRECFOCK = Fast). "], "states": {"about": "All of these are r²SCAN+rVV10's, unless a key names another method. An atom's number is its place in the cell, and a bonded neighbour is any atom within about 1.3 times the sum of the covalent radii, which at a saddle can be a mere contact. Energies count from the surface before the step, with any arriving gas far away. An imaginary wavenumber is from DFT's curvature along a direction that the optimiser's model gave, so its size is roughly a lower limit. Stiff vibrations are the harmonic ones above 1300 cm⁻¹, of the atoms around the reacting bonds alone. An atom's moment is that within its Voronoi cell. A slab's gap and edges are those of the whole thin slab at its k-points, surface states and underside included, so they aren't the material's own. Those points omit Γ, so they can overstate even the slab's gap, and serve only to compare states. Where a molecule has no bound empty level, its LUMO is a state of its box. The dipole is the whole cell's, and is positive where its positive end is on top. Bader's charges are left out where their basins were doubtful, and on a slab with covalent bonds between like atoms, where their signs can mislead. Hirshfeld's are on another scale, and are usually several times smaller. ", "in_order": [{"state": "the surface before the step", "is": "a minimum", "lengths_Å": {"Si11–H159": 1.49}, "stiff_vibrations_per_cm": [2153, 2159], "bonded_neighbours_Å": {"Si11": "H159 1.49, Si23 2.35, Si27 2.36, Si12 2.41", "H159": "Si11 1.49"}, "hirshfeld_charges_e": {"Si11": 0.07, "H159": -0.07}, "gap_eV": {"r²SCAN+rVV10": 1.98, "HSE06-D3(BJ)": 2.41}, "band_edges_from_the_vacuum_eV": {"r²SCAN+rVV10": {"highest_filled": -5.38, "lowest_empty": -3.4}, "HSE06-D3(BJ)": {"highest_filled": -5.62, "lowest_empty": -3.21}}, "dipole_e_Å": 0.21}, {"state": "the arriving gas", "is": "a molecule of CH₃", "stiff_vibrations_per_cm": [1393, 1394, 3103, 3287, 3291], "bonded_neighbours_Å": {"C161": "H162 1.08, H163 1.08, H164 1.08"}, "hirshfeld_charges_e": {"C161": -0.12}, "moments_muB": {"molecule": 1.0, "C161": 0.73}, "homo_lumo_gap_eV": {"r²SCAN+rVV10": 3.83, "HSE06-D3(BJ)": 4.4}}, {"state": "the path's start", "is": "a minimum", "energy_eV": -0.06, "lengths_Å": {"C161–H159": 2.77, "Si11–H159": 1.49}}, {"state": "intermediate 1", "is": "a minimum", "energy_eV": -0.12, "lengths_Å": {"C161–H159": 2.93, "Si11–H159": 1.49}, "stiff_vibrations_per_cm": [1384, 1387, 2154, 2163, 3095, 3278, 3285], "bonded_neighbours_Å": {"Si11": "H159 1.49, Si23 2.35, Si27 2.35, Si12 2.41", "H159": "Si11 1.49", "C161": "H164 1.08, H163 1.08, H162 1.08"}, "hirshfeld_charges_e": {"Si11": 0.07, "H159": -0.07, "C161": -0.11}, "moments_muB": {"cell": 1.0, "C161": 0.72}, "gap_eV": {"r²SCAN+rVV10": 1.97, "HSE06-D3(BJ)": 2.41}, "dipole_e_Å": 0.21}, {"state": "the saddle", "is": "a saddle", "energy_eV": -0.02, "lengths_Å": {"C161–H159": 1.85, "Si11–H159": 1.55}, "angles_deg": {"Si11–H159–C161": 168}, "imaginary_wavenumber_per_cm": 303, "stiff_vibrations_per_cm": [1390, 1392, 1434, 2151, 3087, 3262, 3266], "bonded_neighbours_Å": {"Si11": "H159 1.55, Si23 2.35, Si27 2.36, Si12 2.41", "H159": "Si11 1.55", "C161": "H164 1.08, H163 1.08, H162 1.08"}, "hirshfeld_charges_e": {"Si11": 0.06, "H159": -0.06, "C161": -0.1}, "moments_muB": {"cell": 1.0, "C161": 0.57}, "gap_eV": {"r²SCAN+rVV10": 1.79, "HSE06-D3(BJ)": 2.31}, "dipole_e_Å": 0.29}, {"state": "the path's end", "is": "a minimum", "energy_eV": -1.3, "lengths_Å": {"C161–H159": 1.09, "Si11–H159": 3.47}, "bonded_neighbours_Å": {"Si11": "Si27 2.34, Si23 2.34, Si12 2.39", "H159": "C161 1.09", "C161": "H163 1.09, H164 1.09, H162 1.09, H159 1.09"}, "hirshfeld_charges_e": {"Si11": 0.03, "H159": 0.02, "C161": -0.17}, "moments_muB": {"cell": 1.0, "Si11": 0.64}, "gap_eV": {"r²SCAN+rVV10": 1.23, "HSE06-D3(BJ)": 1.57}, "dipole_e_Å": 0.23}, {"state": "the surface after the step", "is": "a minimum", "stiff_vibrations_per_cm": [2159], "bonded_neighbours_Å": {"Si11": "Si23 2.34, Si27 2.34, Si12 2.40"}, "hirshfeld_charges_e": {"Si11": 0.02}, "moments_muB": {"cell": 1.0, "Si11": 0.67}, "gap_eV": {"r²SCAN+rVV10": 1.23, "HSE06-D3(BJ)": 1.57}, "band_edges_from_the_vacuum_eV": {"r²SCAN+rVV10": {"highest_filled": -5.13, "lowest_empty": -3.9}, "HSE06-D3(BJ)": {"highest_filled": -5.33, "lowest_empty": -3.76}}, "dipole_e_Å": 0.2}, {"state": "the leaving gas", "is": "a molecule of CH₄", "lengths_Å": {"C161–H159": 1.09}, "bonded_neighbours_Å": {"H159": "C161 1.09", "C161": "H159 1.09, H164 1.09, H163 1.09, H162 1.09"}, "hirshfeld_charges_e": {"H159": 0.04, "C161": -0.16}, "homo_lumo_gap_eV": {"r²SCAN+rVV10": 9.69, "HSE06-D3(BJ)": 10.15}}]}, "structures": {"about": "Positions in Å of the reacting groups and the atoms that hold them, with the vacuum along +z. The slab is periodic in its plane, so two bonded atoms may be printed a cell apart. The minima and saddles are r²SCAN+rVV10's.", "the path's start": "Si11 8.40 7.69 14.98; Si12 10.81 7.69 14.98; Si23 7.79 5.77 13.76; Si27 7.79 9.61 13.76; H159 7.86 7.69 16.37; C161 7.96 6.72 18.97; H162 7.55 5.74 18.75; H163 9.03 6.86 18.99; H164 7.30 7.55 19.18", "the saddle": "Si11 8.40 7.68 14.99; Si12 10.81 7.69 14.98; Si23 7.80 5.77 13.76; Si27 7.79 9.60 13.77; H159 7.83 7.60 16.43; C161 7.12 7.12 18.07; H162 6.59 6.24 17.73; H163 8.07 6.99 18.56; H164 6.56 8.03 18.24", "the path's end": "Si11 8.43 7.69 14.92; Si12 10.83 7.69 14.97; Si23 7.79 5.76 13.76; Si27 7.79 9.62 13.76; H159 5.82 5.98 16.44; C161 5.95 6.08 17.51; H162 5.26 5.42 18.03; H163 6.98 5.81 17.77; H164 5.76 7.12 17.81"}, "run_times": ["relaxations with the learned potential PET-MAD and D3(BJ) (160 atoms): 34 s on 8 vCPUs (AMD EPYC).", "search for the step's paths with the learned potential PET-MAD and D3(BJ) (164 atoms): 857 s on 16 vCPUs (AMD EPYC).", "single points of a molecule or a capped cluster in HSE06-D3(BJ), ωB97M-V, r²SCAN+rVV10, in a triple-zeta basis, in PySCF, 7 runs (4 to 18 atoms): 12 to 230 s each on 8 vCPUs (AMD EPYC).", "CCSD(T) of a molecule or a capped cluster in a triple-zeta basis, with MP2 in a quadruple-zeta one, in PySCF, 3 runs (4 to 14 atoms): 9 to 69 s each on 8 vCPUs (AMD EPYC).", "CCSD(T) of a molecule or a capped cluster in a triple-zeta basis, with MP2 in a quadruple-zeta one, in PySCF, 4 runs (13 to 18 atoms): 151 to 525 s each on 16 vCPUs (AMD EPYC, Intel Xeon)."]}